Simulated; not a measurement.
{"formula": "Cs3(B12H12)Cl", "space_group": "R-3m", "property": "Seebeck coefficient against doping and temperature", "of": {"carriers": "holes"}, "method": {"name": "Boltzmann equation at a constant relaxation time, on r²SCAN's bands with spin–orbit coupling", "program": "The DFT code and BoltzTraP2 26.3.1", "known_error": "In our only tests with gaps over 1 eV in r²SCAN, on three oxides and TiCoSb, whose gaps reach 2.2 eV, it fell short of all 14 measured coefficients, typically by a third."}, "notes": ["BoltzTraP2 interpolated the bands from 112 k-points that symmetry leaves distinct, and misses further points near the edges by about 1 meV.", "Each mass is that of one parabolic band with as many holes and the same conductivity or Seebeck coefficient.", "The values without an axis are for grains of all orientations side by side.", "While one sign of carrier conducts, the coefficient depends on how the relaxation time changes with energy, and not on its length. The second set of values has scattering in proportion to the density of states, which in doped crystals missed measurements by more, nearly always falling short, and sometimes had the wrong sign.", "Doping only moves the Fermi level in the static crystal's bands, which is crude at 10²¹ per cm³. Phonon drag and polarons are left out, and whether the crystal can be so doped or so heated isn't calculated.", "The remaining notes are on the crystal's structure and ground state.", "The gap in r²SCAN is typically 20 to 30% too narrow, by our tests."], "caution": "Some of these results are doubtful; see the notes after them.", "structure": {"cell": {"a": 10.387, "c": 11.784}, "sites": [["Cs", "9d", 0.5, 0, 0.5], ["B", "18h", 0.0569, 0.9431, 0.3862], ["B", "18h", 0.0922, 0.9078, 0.5271], ["H", "18h", 0.0976, 0.9024, 0.306], ["H", "18h", 0.1575, 0.8425, 0.5473], ["Cl", "3a", 0, 0, 0]], "relaxed_in": "r²SCAN", "starting_structure": "a calculated one from the Materials Project"}, "values": {"net_doping_per_cm3": [1e+18, 1e+19, 1e+20, 1e+21], "seebeck_coefficient_microvolt_per_K": {"300 K": [773, 574, 376, 180], "600 K": [811, 613, 414, 213], "900 K": [825, 627, 428, 226]}, "seebeck_coefficient_with_scattering_by_density_of_states_microvolt_per_K": {"300 K": [756, 558, 362, 183], "600 K": [818, 619, 421, 222], "900 K": [831, 632, 434, 232]}, "seebeck_coefficient_by_axis_microvolt_per_K": {"a": {"300 K": [771, 572, 374, 179], "600 K": [812, 613, 414, 213], "900 K": [826, 627, 428, 226]}, "c": {"300 K": [777, 579, 381, 182], "600 K": [811, 612, 414, 212], "900 K": [824, 625, 426, 224]}}, "conductivity_over_relaxation_time_1e18_per_ohm_m_s": {"300 K": [0.0058, 0.058, 0.57, 5.4], "600 K": [0.0047, 0.047, 0.47, 4.5], "900 K": [0.0038, 0.038, 0.38, 3.7]}, "conductivity_over_relaxation_time_by_axis_1e18_per_ohm_m_s": {"a": {"300 K": [0.0062, 0.062, 0.62, 5.8], "600 K": [0.005, 0.05, 0.5, 4.8], "900 K": [0.0041, 0.041, 0.41, 3.9]}, "c": {"300 K": [0.0049, 0.049, 0.49, 4.7], "600 K": [0.004, 0.04, 0.4, 3.8], "900 K": [0.0033, 0.033, 0.33, 3.1]}}, "fermi_level_below_the_valence_band_top_eV": {"300 K": [-0.18, -0.12, -0.06, 0.01], "600 K": [-0.4, -0.28, -0.16, -0.03], "900 K": [-0.63, -0.45, -0.27, -0.08]}, "conductivity_mass_in_electron_masses": {"300 K": [4.9, 4.9, 4.9, 5.2], "600 K": [6.0, 6.0, 6.1, 6.3], "900 K": [7.3, 7.3, 7.4, 7.7]}, "seebeck_mass_in_electron_masses": {"300 K": [8.7, 8.7, 8.6, 8.0], "600 K": [5.9, 5.9, 5.8, 5.4], "900 K": [4.3, 4.3, 4.3, 4.0]}, "highest_power_factor_over_relaxation_time_1e10_W_per_m_K2_s": {"300 K": 17, "600 K": 20, "900 K": 19}, "doping_at_that_power_factor_per_cm3": {"300 K": 1e+21, "600 K": 1e+21, "900 K": 1e+21}, "seebeck_coefficient_at_that_power_factor_microvolt_per_K": {"300 K": 183, "600 K": 213, "900 K": 226}, "gap_of_these_bands_eV": 5.6}, "ground_state": {"method": "r²SCAN", "program": "dft", "energy_above_hull_meV_per_atom": 0, "magnetic_order": "none"}, "notes_on_the_results": {"notes": ["The bands have a gap of 5.60 eV, against a gap of 5.62 eV without spin–orbit coupling.", "Within 0.3 eV of their top, the valence bands have maxima at the zone-boundary point k = (0.5, 0, 0.5) (3 valleys), at Γ (one valley, 0.03 eV lower) and at Γ (one valley, 0.12 eV lower). Here k is in the reciprocal axes of the conventional cell. Valleys with a barrier of under 15 meV between them count as one.", "The highest power factor is sought among the dopings of 10¹⁷ to 10²¹ per cm³ that give the coefficient the carriers' own sign, and leave the Fermi level within 0.5 eV of the gap. At 600 and 900 K it is still rising at one of those limits."]}, "run_times": {"this_property": ["r²SCAN+SOC single point with band energies, 3 runs (28 atoms, 32 k-points): from 17 s (bands at 19 k-points) to 56 s (bands at 103 k-points) on 16 vCPUs (Intel Xeon), summing to 90 s.", "BoltzTraP2, band interpolation and Boltzmann transport (28 atoms, 16 bands, 112 irreducible k-points): 5 s on 4 vCPUs (AMD EPYC).", "BoltzTraP2, band interpolation and search for valleys (28 atoms, 16 bands, 112 irreducible k-points): 2 s on 4 vCPUs (AMD EPYC).", "Together these used 24 vCPU-minutes."]}}